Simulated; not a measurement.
{"material": "amorphous Al₂Si₂O₇ on Si", "family": "amorphous insulators on silicon, germanium and other cubic channels", "design": {"channel": "Si", "host": "Si", "guest": "Al", "share": 0.5, "nitrogen": 0}, "what": "one cell of amorphous Al₂Si₂O₇", "formula": "Al22O77Si22", "method": "Quenched from the melt with the learned potential PET-MAD, which also gave the vibrations, and relaxed with its cell in r²SCAN (our DFT code). The gap with vibrations is from one snapshot, so its difference from the gap at rest is noisy. A gap is at Γ. It passes over one filled level for every 20 anions, and up to as many empty ones that are spread over fewer than ten atoms. The optical permittivity is from r²SCAN in VASP.", "check_against_measurements": {"summary": "This method failed its check, against internal photoemission from one group on 12 channels and photoemission from seven groups on silicon. Between channels, a change in the insulator's conduction edge over the channel's valence edge was 0.68 eV off (root mean square), where 0.5 was allowed and predicting no change gives 0.70. A change of insulator was 0.69 eV off for electrons, against 0.64, and 0.87 for holes, against 0.92. Without silica, both were about twice as far off as predicting no change. Against internal photoemission, the conduction edges of insulators other than silica lay 0.5 eV too low on silicon, on average, and 0.5 eV too high on germanium. Barriers for holes were 0.7 eV too high on average, and Al₂O₃'s and HfO₂'s on silicon 0.9 to 2.3 eV too high. Nine of the alloy channels weren't compared, SiGe among them. The channel's gap, which the barrier for electrons subtracts, is unchecked, as are the density, the permittivity and the bonds.", "properties": {}}, "caveats": ["By our own rule, a cell is partly crystallised if its cations' strongest Bragg peak is over half a perfect crystal's. Glassy ones have 0.15 to 0.4 of it, and some lie between.", "The hybrid's gaps of these glasses can miss those of real films by about 2 eV either way. Silica's is 9.9 eV against a measured 8.9 (Afanas'ev and Stesmans, 2000)."], "quench_ps": 13.8, "partly_crystallised": false, "density_g_cm3": 2.507, "optical_permittivity_zz": 2.336, "gap_ev": {"r2scan": 5.024, "hse06": 6.137, "dielectric_dependent_pbe0": 8.743, "dielectric_dependent_pbe0_with_vibrations": 8.454}, "cations": {"Al": {"anions_around": 4.318, "median_bond_angstrom": 1.792}, "Si": {"anions_around": 4.045, "median_bond_angstrom": 1.622}}, "largest_force_left_ev_angstrom": 0.033, "structure_from_learned_potential": {"lattice_angstrom": [[11.803, 0.0, 0.0], [0.0, 11.803, 0.0], [0.0, 0.0, 11.803]], "sites_fractional": [["O", 0.1156, 0.4632, 0.6664], ["O", 0.3762, 0.6022, 0.2198], ["O", 0.5454, 0.4663, 0.1972], ["O", 0.4542, 0.8989, 0.8343], ["O", 0.0601, 0.8923, 0.0791], ["O", 0.3458, 0.4019, 0.1213], ["O", 0.2331, 0.993, 0.4362], ["Si", 0.1996, 0.8617, 0.389], ["O", 0.643, 0.6414, 0.0984], ["O", 0.2216, 0.0183, 0.9764], ["O", 0.8066, 0.6466, 0.3369], ["O", 0.6249, 0.1025, 0.1844], ["O", 0.5128, 0.5118, 0.8629], ["O", 0.5805, 0.1395, 0.4216], ["Al", 0.4466, 0.8806, 0.3112], ["O", 0.3755, 0.4086, 0.3372], ["Si", 0.5241, 0.0543, 0.5052], ["Al", 0.6633, 0.1804, 0.3072], ["O", 0.0161, 0.7072, 0.6796], ["Si", 0.207, 0.688, 0.9467], ["O", 0.019, 0.0751, 0.3404], ["Si", 0.8625, 0.5966, 0.2185], ["Si", 0.3736, 0.2862, 0.0543], ["Al", 0.8873, 0.6182, 0.6919], ["Si", 0.6512, 0.5078, 0.1193], ["O", 0.7393, 0.0748, 0.8061], ["Al", 0.6745, 0.4285, 0.4037], ["O", 0.1567, 0.6495, 0.2907], ["O", 0.4981, 0.9256, 0.4466], ["Al", 0.9044, 0.9083, 0.5712], ["Al", 0.9725, 0.7829, 0.8271], ["Al", 0.7519, 0.0505, 0.6524], ["O", 0.1493, 0.4315, 0.3429], ["O", 0.0345, 0.5904, 0.4622], ["Si", 0.0074, 0.4004, 0.7228], ["O", 0.2588, 0.8061, 0.8736], ["Al", 0.3842, 0.5518, 0.812], ["O", 0.4643, 0.7185, 0.4985], ["O", 0.6689, 0.7596, 0.4587], ["O", 0.41, 0.0891, 0.567], ["Si", 0.0798, 0.0105, 0.7246], ["O", 0.8636, 0.2407, 0.4422], ["Al", 0.0356, 0.9713, 0.2121], ["O", 0.7429, 0.4015, 0.5292], ["O", 0.7609, 0.2078, 0.648], ["Al", 0.1647, 0.1094, 0.3339], ["O", 0.4322, 0.1905, 0.1345], ["O", 0.5033, 0.8107, 0.0382], ["O", 0.0481, 0.1625, 0.9901], ["Si", 0.5342, 0.9037, 0.946], ["Al", 0.2902, 0.0088, 0.5867], ["O", 0.2684, 0.5799, 0.9011], ["Al", 0.1451, 0.8963, 0.9554], ["Al", 0.2664, 0.6952, 0.2106], ["O", 0.6709, 0.322, 0.3107], ["O", 0.1501, 0.0832, 0.1793], ["O", 0.888, 0.6963, 0.1297], ["O", 0.4563, 0.3142, 0.9506], ["Si", 0.502, 0.0738, 0.1302], ["O", 0.5936, 0.5524, 0.403], ["O", 0.2342, 0.7309, 0.0722], ["Al", 0.3378, 0.7196, 0.5808], ["Si", 0.5612, 0.6809, 0.4043], ["O", 0.8642, 0.2481, 0.8848], ["O", 0.3848, 0.6905, 0.7335], ["O", 0.6173, 0.9961, 0.5944], ["O", 0.206, 0.0521, 0.6964], ["Si", 0.1709, 0.1252, 0.0428], ["Al", 0.5833, 0.844, 0.5596], ["O", 0.7796, 0.0512, 0.0473], ["O", 0.6335, 0.3166, 0.821], ["O", 0.8896, 0.9346, 0.1875], ["O", 0.7733, 0.4972, 0.1841], ["O", 0.3093, 0.817, 0.3106], ["Si", 0.4112, 0.472, 0.2192], ["O", 0.2649, 0.3763, 0.5238], ["O", 0.8934, 0.8078, 0.468], ["Al", 0.7211, 0.8057, 0.7686], ["O", 0.2438, 0.6012, 0.58], ["Si", 0.5637, 0.3934, 0.9079], ["O", 0.8095, 0.6275, 0.5688], ["O", 0.3353, 0.8668, 0.6476], ["Si", 0.8269, 0.2981, 0.5589], ["O", 0.4408, 0.9827, 0.2111], ["O", 0.8092, 0.9054, 0.6899], ["O", 0.0004, 0.1093, 0.7763], ["Si", 0.2449, 0.4644, 0.624], ["O", 0.9206, 0.4961, 0.7616], ["Si", 0.7595, 0.003, 0.1743], ["O", 0.0367, 0.9512, 0.6103], ["O", 0.9427, 0.3273, 0.6264], ["Al", 0.7447, 0.2273, 0.8039], ["O", 0.5236, 0.0287, 0.0013], ["Si", 0.2568, 0.3602, 0.3882], ["O", 0.2371, 0.2282, 0.363], ["O", 0.5327, 0.7551, 0.2875], ["O", 0.0695, 0.908, 0.8206], ["O", 0.0604, 0.3196, 0.8209], ["O", 0.074, 0.7204, 0.9243], ["O", 0.1985, 0.7813, 0.5021], ["O", 0.8353, 0.7125, 0.7959], ["O", 0.6829, 0.8877, 0.176], ["Al", 0.9219, 0.829, 0.0785], ["Al", 0.5998, 0.7701, 0.1429], ["Si", 0.9929, 0.2109, 0.8724], ["Al", 0.7803, 0.9838, 0.9199], ["O", 0.6649, 0.8818, 0.8935], ["Al", 0.8874, 0.1047, 0.4015], ["O", 0.9745, 0.5277, 0.2542], ["O", 0.0963, 0.8744, 0.3075], ["Si", 0.3611, 0.8199, 0.7795], ["O", 0.3418, 0.4536, 0.7141], ["O", 0.7855, 0.0842, 0.2922], ["O", 0.8381, 0.0317, 0.5224], ["Si", 0.0795, 0.5497, 0.3385], ["Al", 0.1033, 0.67, 0.5618], ["O", 0.6502, 0.426, 0.0108], ["O", 0.8845, 0.8699, 0.9355], ["Si", 0.8071, 0.705, 0.4592], ["O", 0.2509, 0.2333, 0.0252], ["O", 0.607, 0.7783, 0.685]]}, "structure_after_r2scan": {"lattice_angstrom": [[11.94, -0.01, 0.1], [-0.01, 11.9, 0.326], [0.1, 0.326, 11.402]], "sites_fractional": [["O", 0.1113, 0.482, 0.6658], ["O", 0.3616, 0.6025, 0.2038], ["O", 0.5346, 0.477, 0.1945], ["O", 0.4525, 0.8961, 0.8296], ["O", 0.0547, 0.8949, 0.0831], ["O", 0.3465, 0.3967, 0.1177], ["O", 0.2325, 0.9883, 0.4343], ["Si", 0.1961, 0.8579, 0.3961], ["O", 0.648, 0.6495, 0.0892], ["O", 0.2295, 0.0149, 0.9746], ["O", 0.8094, 0.6555, 0.3467], ["O", 0.6257, 0.0963, 0.174], ["O", 0.5171, 0.5145, 0.8597], ["O", 0.5774, 0.1355, 0.4089], ["Al", 0.4435, 0.8714, 0.3143], ["O", 0.3622, 0.4116, 0.3401], ["Si", 0.5222, 0.0503, 0.4999], ["Al", 0.6607, 0.181, 0.2918], ["O", 0.0157, 0.7003, 0.6909], ["Si", 0.2055, 0.6878, 0.9486], ["O", 0.0197, 0.0723, 0.3372], ["Si", 0.8584, 0.6014, 0.2299], ["Si", 0.3799, 0.2842, 0.0532], ["Al", 0.8856, 0.6166, 0.7081], ["Si", 0.6451, 0.5174, 0.1199], ["O", 0.7356, 0.0847, 0.8007], ["Al", 0.6898, 0.4386, 0.3641], ["O", 0.1448, 0.6449, 0.2767], ["O", 0.4981, 0.9206, 0.4484], ["Al", 0.9003, 0.9142, 0.5748], ["Al", 0.975, 0.7774, 0.8367], ["Al", 0.7482, 0.0588, 0.6463], ["O", 0.1404, 0.4312, 0.3563], ["O", 0.0315, 0.5939, 0.4673], ["Si", 0.0054, 0.403, 0.7177], ["O", 0.2552, 0.8019, 0.8628], ["Al", 0.383, 0.5485, 0.8232], ["O", 0.4622, 0.7103, 0.499], ["O", 0.6646, 0.7566, 0.4629], ["O", 0.4093, 0.0866, 0.5613], ["Si", 0.0808, 0.0023, 0.7275], ["O", 0.884, 0.2471, 0.426], ["Al", 0.034, 0.9698, 0.2169], ["O", 0.763, 0.4127, 0.4923], ["O", 0.7676, 0.2194, 0.6336], ["Al", 0.1645, 0.1081, 0.3337], ["O", 0.4343, 0.1869, 0.14], ["O", 0.5001, 0.8149, 0.0433], ["O", 0.0588, 0.1604, 0.9871], ["Si", 0.5314, 0.9077, 0.9428], ["Al", 0.2922, 0.0053, 0.5841], ["O", 0.2778, 0.5814, 0.9257], ["Al", 0.1567, 0.8908, 0.9699], ["Al", 0.2596, 0.7016, 0.2094], ["O", 0.6663, 0.32, 0.2933], ["O", 0.1594, 0.0789, 0.1792], ["O", 0.8842, 0.697, 0.13], ["O", 0.4722, 0.3152, 0.9528], ["Si", 0.5014, 0.0708, 0.1264], ["O", 0.5976, 0.5507, 0.3991], ["O", 0.2285, 0.7571, 0.0668], ["Al", 0.3357, 0.7155, 0.579], ["Si", 0.5621, 0.6755, 0.4087], ["O", 0.8733, 0.2453, 0.8754], ["O", 0.3829, 0.6858, 0.7353], ["O", 0.6172, 0.996, 0.5924], ["O", 0.2058, 0.0428, 0.6951], ["Si", 0.1814, 0.1223, 0.0373], ["Al", 0.5858, 0.8435, 0.5637], ["O", 0.7864, 0.0528, 0.0389], ["O", 0.6505, 0.3301, 0.8195], ["O", 0.8875, 0.9355, 0.1956], ["O", 0.7538, 0.5078, 0.2142], ["O", 0.3045, 0.8117, 0.3145], ["Si", 0.4002, 0.4744, 0.2148], ["O", 0.2591, 0.3664, 0.5397], ["O", 0.88, 0.8158, 0.4757], ["Al", 0.7228, 0.8036, 0.7776], ["O", 0.2538, 0.5917, 0.5745], ["Si", 0.5758, 0.3993, 0.9074], ["O", 0.8044, 0.6284, 0.5858], ["O", 0.342, 0.8641, 0.6384], ["Si", 0.8383, 0.3091, 0.5375], ["O", 0.44, 0.9776, 0.211], ["O", 0.8049, 0.9118, 0.698], ["O", 0.0035, 0.1026, 0.7747], ["Si", 0.2446, 0.4604, 0.6333], ["O", 0.9177, 0.4874, 0.7712], ["Si", 0.7603, 0.0044, 0.1717], ["O", 0.0326, 0.9479, 0.6133], ["O", 0.948, 0.3423, 0.6114], ["Al", 0.7532, 0.2346, 0.7948], ["O", 0.5175, 0.0323, 0.9919], ["Si", 0.2472, 0.3575, 0.3983], ["O", 0.2264, 0.228, 0.3713], ["O", 0.531, 0.7516, 0.2863], ["O", 0.0726, 0.9008, 0.8321], ["O", 0.0683, 0.3127, 0.8054], ["O", 0.0727, 0.7019, 0.9302], ["O", 0.1957, 0.7734, 0.5135], ["O", 0.8358, 0.7109, 0.8099], ["O", 0.687, 0.8871, 0.1739], ["Al", 0.9172, 0.8348, 0.0851], ["Al", 0.6033, 0.7735, 0.142], ["Si", 0.9999, 0.205, 0.8653], ["Al", 0.7811, 0.9846, 0.912], ["O", 0.6628, 0.8869, 0.8956], ["Al", 0.8887, 0.1114, 0.3912], ["O", 0.9631, 0.5225, 0.2637], ["O", 0.092, 0.8689, 0.3162], ["Si", 0.3639, 0.8157, 0.7753], ["O", 0.328, 0.4478, 0.7378], ["O", 0.7855, 0.0911, 0.2838], ["O", 0.8379, 0.039, 0.5196], ["Si", 0.0715, 0.5484, 0.3427], ["Al", 0.105, 0.6489, 0.5781], ["O", 0.6584, 0.4357, 0.0137], ["O", 0.8811, 0.8701, 0.9367], ["Si", 0.8015, 0.709, 0.4713], ["O", 0.263, 0.2294, 0.0144], ["O", 0.6099, 0.7755, 0.6944]]}, "run_times": ["r²SCAN and HSE06 on the channel's crystal in our DFT code (8 atoms): 26 s on 16 vCPUs (Intel Xeon).", "melt, quench and vibrations of the glass with PET-MAD, 6 runs (121 atoms): 1,973 to 2,787 s each on 4 vCPUs (AMD EPYC).", "r²SCAN relaxation of the glass in our DFT code, 6 runs (121 atoms): 88 to 274 s each on 16 vCPUs (AMD EPYC).", "levels of the glass in our DFT code, once with HSE06 and twice with dielectric-dependent PBE0, 6 runs (121 atoms): 221 to 248 s each on 16 vCPUs (AMD EPYC).", "melt and quench of the insulator on the channel with PET-MAD, 10 runs (236 atoms): 491 to 3,204 s each on 16 vCPUs (AMD EPYC, Intel Xeon).", "r²SCAN relaxation of the stack in our DFT code, 10 runs (236 atoms): 77 to 493 s each on 16 vCPUs (AMD EPYC, Intel Xeon)."]}